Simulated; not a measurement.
{"formula": "Cu2O", "space_group": "Pn-3m", "property": "point defect", "of": {"defect": "interstitial H"}, "method": {"name": "HSE06 supercell at one k-point, with the atoms relaxed from where r²SCAN left them after a search in PBEsol, and corrected for its size, with r²SCAN's changes of energy in a larger supercell of 120 atoms", "program": "VASP 6.6.1, with our DFT code for the band gap and the permittivities, and pydefect 0.10.1 for the correction", "known_error": "Hydrogen's levels were 0.09 eV from measured ones on average in eight semiconductors; those tests had no larger supercell and no relaxation in the hybrid."}, "notes": ["Only the nearest neighbours are listed, so longer bonds may be left out.", "The remaining notes are on the crystal's structure and ground state.", "r²SCAN binds monovalent Cu in oxides too weakly against divalent Cu and the metal, by about 0.1 eV for each Cu atom in our test against measurement. So it makes Cu₂O unstable against CuO and Cu, though the real one is stable.", "r²SCAN puts Cu's and Ag's filled d levels too high, so such a compound's gap is typically 0.8 to 1.5 eV too narrow, and can close."], "caution": "Some of these results are doubtful; see the notes after them.", "structure": {"origin_choice": 2, "cell": {"a": 4.246}, "sites": [["Cu", "4b", 0, 0, 0], ["O", "2a", 0.25, 0.25, 0.25]], "relaxed_in": "r²SCAN", "starting_structure": "a measured one from the Crystallography Open Database"}, "values": {"host_band_gap_eV": 2.03, "stable_charges": [1, 0, -1], "transition_levels": [{"charges": "+1/0", "above_valence_band_eV": 0.4, "below_conduction_band_eV": 1.63}, {"charges": "0/-1", "above_valence_band_eV": 1.62, "below_conduction_band_eV": 0.41}], "capture_of_a_carrier": {"charge_before": -1, "captures": "hole", "zero_phonon_line_eV": 1.62, "relaxation_energy_eV": 0.36, "mean_phonon_energy_meV": 35, "huang_rhys_factor": null, "classical_barrier_to_nonradiative_capture_eV": 1.08, "emission_peak_if_radiative_eV": 1.26, "emission_width_at_300_K_eV": 0.35}}, "ground_state": {"method": "r²SCAN", "program": "our DFT code", "energy_above_hull_meV_per_atom": 27, "magnetic_order": "none"}, "notes_on_the_results": {"notes": ["Charges from +1 to −1 were calculated, in a supercell of 54 atoms whose images lie 9.5 Å apart. There, at one mean-value k-point, away from Γ, VASP relaxed 13 defect structures with PBEsol, and then, with r²SCAN, the best at each charge that the defect held. A relaxation stops, often at its first step in the second functional, once it is predicted to gain under 4 meV more in the first or 8 meV in the second, and that gain is counted. One that runs out of steps may have up to 50 meV left. The size correction (after Kumagai and Oba) uses a static permittivity of 9.2.", "VASP then relaxed the perfect cell and three of the defect's structures in HSE06, on the same lattice. The perfect cell's atoms moved by up to 0.01 Å, which gained 0.01 eV, and the defect's structures were given the same moves beforehand. The valence-band top is the perfect cell's highest level, moved by r²SCAN's step from its k-point to the true top, and the gap of 2.0 eV is HSE06's by our DFT code.", "With r²SCAN, VASP also relaxed the states that are stable or nearly so in a larger supercell, of 120 atoms whose images lie 12.7 Å apart, and corrected them likewise. That changed their energies by +0.04 eV at +1, +0.02 eV at 0 and +0.02 eV at −1. HSE06 wasn't run in that cell, and its energies at those charges are given the same changes.", "As the Fermi level rises through the gap, the defect's charge goes from +1 to 0, then −1. (+1/0) lies 0.40 eV above the valence-band top and 1.63 eV below the conduction-band bottom. (0/−1) lies 1.62 eV above the valence-band top and 0.41 eV below the conduction-band bottom.", "Counting from the valence-band top, the study from r²SCAN's energies, in the same gap, has (+1/0) at 0.90 eV; (0/−1) at 1.70 eV.", "At a charge of +1, it has 4 Cu at 1.78 to 1.81 Å. At a charge of 0, with one unpaired electron and 73% of the atoms' spin on four Cu and one H, it has 4 Cu at 1.80 to 1.84 Å. At a charge of −1, it has 4 Cu at 1.57 to 1.86 Å.", "The defect's own relaxation in HSE06 gained 0.02 eV at +1, 0.01 eV at 0 and 0.07 eV at −1.", "From H₂ gas at 1000 K and 1 bar, whatever else that would form, H⁺ costs 1.66 eV with the Fermi level at the valence-band top.", "At a charge of −1 the defect can capture a hole from the valence-band top, which frees 1.62 eV. The atoms then move, by 7.2 amu^½ Å in mass-weighted distance, and give 0.36 eV to phonons, so the emission peaks at 1.26 eV. Of that relaxation, 0.03 eV is the correction for the cell's size, mostly for the ions' polarisation beyond it. The motion and its forces are only those within the cell. By the forces that set off that motion, the phonons' mean energy is 35 meV, and so the Huang–Rhys factor is 11. That makes the band 0.26 eV wide at half its height in the cold, and 0.35 eV at 300 K. The two states' parabolas cross 1.1 eV up, which is the classical barrier to capture without light. Any error in HSE06's gap passes into these energies. Stiff modes rule the phonons' mean energy, and far softer ones the atoms' motion, so that Huang–Rhys factor can't be trusted. In our one test, HSE06 put the emission of C in GaN 0.6 eV too low."]}, "run_times": {"this_property": ["Our DFT code, r²SCAN single point (6 atoms, 108 k-points): 4 s on 4 vCPUs (AMD EPYC).", "Our DFT code, HSE06 single point (6 atoms, 256 k-points): 11 s on 16 vCPUs (AMD EPYC).", "Our DFT code, r²SCAN single point with band energies (6 atoms, 256 k-points, bands at 4 k-points): 6 s on 4 vCPUs (AMD EPYC).", "Our DFT code, r²SCAN DFPT Γ-point phonons, permittivity and Born charges with their ground state (6 atoms, 500 k-points, 500-point k-mesh for the density and further k-points of its own for the field's response): 13 s on 16 vCPUs (AMD EPYC).", "pydefect, finite-size charge corrections, 17 runs: 2 to 3 s each on 4 vCPUs, summing to 35 s.", "Its runs, timed or not, include those on the perfect crystal, and the semilocal search for the defect's structures."]}}